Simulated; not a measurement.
{"formula": "AgCuInF6", "space_group": "C2/c", "property": "magnetic ground state among collinear orders", "method": {"name": "r²SCAN", "program": "dft", "known_error": "On insulators without a U in our tests, it told rightly whether a magnet has a net moment or is an antiferromagnet in 124 of 135, missed measured ordered moments by 0.4 μB on average, and gave an order to 9 of 22 that really have none. Its competing phases and elements may have used one too. Put on one zero, their energies agreed within 0.13 meV per atom in nine of ten, but about one magnetic run in fifty ended in another state."}, "notes": ["The moments are spins alone, and a site's is that within a sphere whose radius is about 0.4 of its atom's shortest bond.", "A label such as F3 counts that element's sites, in the structure's order."], "caution": "Some of these results are doubtful; see the notes after them.", "values": {"magnetic_order": "antiferromagnetic", "kind_of_order_is_decided_in_this_method": false, "net_moment_μB_per_formula_unit": 0.0, "site_moments_μB": {"Cu": [0.76, -0.76], "F3": [0.05, -0.05], "F1": [0.05, -0.05]}, "list_of_orders_from_another_structure_or_filling": [{"order": "spins opposed in 2/3 of the Cu–Cu pairs at 5.48 Å and 1/3 at 5.89 Å", "energy_meV_per_magnetic_atom": -78}, {"order": "spins opposed in 2/3 of the Cu–Cu pairs at 5.48 Å and 2/3 at 5.89 Å", "energy_meV_per_magnetic_atom": -49}, {"order": "parallel spins", "energy_meV_per_magnetic_atom": 0}, {"order": "spins opposed in none of the Cu–Cu pairs at 5.48 Å and half at 5.89 Å", "energy_meV_per_magnetic_atom": 10.5}, {"order": "the ground state's order (spins opposed in none of the Cu–Cu pairs at 5.48 Å and all at 5.89 Å)", "energy_meV_per_magnetic_atom": 23}]}, "structure": {"cell": {"a": 5.674, "b": 9.243, "c": 10.074, "beta": 91.24}, "sites": [["Ag", "4a", 0, 0, 0], ["Cu", "4e", 0, 0.3323, 0.25], ["In", "4e", 0, 0.6704, 0.25], ["F", "8f", 0.1309, 0.4891, 0.3553], ["F", "8f", 0.1669, 0.1817, 0.8705], ["F", "8f", 0.1756, 0.1869, 0.3488]], "relaxed_in": "r²SCAN", "starting_structure": "a calculated one from the Alexandria database"}, "ground_state": {"method": "r²SCAN", "program": "dft", "energy_above_hull_meV_per_atom": 49}, "notes_on_the_results": {"notes": ["By their coarse meshes of k-points, the list's energies can be several meV off.", "The crystal's relaxation began in space group P-31c with 18 atoms in the primitive cell, and didn't keep that symmetry.", "The magnetic order is undecided, since the lowest states are too close to rank with confidence. One of them has a net moment of 1.0 μB per formula unit, and the values are for another. Spins are parallel out to 5.67 Å, and opposed in all of the Cu–Cu pairs at 5.92 Å and in all at 6.03 Å. The spins form alternating (001) layers, 5.0 Å apart.", "This is the lowest state found from 13 collinear starts. The list's distances and energies, per Cu, are from rougher runs with fewer k-points, on the structure to which parallel spins first relaxed. With the two compared states relaxed and with the full k-points, this state lies 0.1 meV per Cu below parallel spins. The order that is lowest in the list ends 0.2 meV per Cu above this one. The gap depends on the order: in r²SCAN and on the same k-points, another state, with a net moment of 1.0 μB per formula unit, has a gap that is 0.08 eV narrower. The list leaves out the state without moments, which lies at +323. In the list, the states at 0, +10.5 and +23 are metals.", "This order ends lower than in the list, after a relaxation that strains the crystal by up to 3.9% and shifts atoms by up to 0.16 Å.", "Parallel spins gain 270 meV per Cu on leaving the crystal's symmetry, under which the electrons share a degenerate level's orbitals equally. That comes from filling some of those orbitals rather than others, together with the distortion, and mostly from the filling if the atoms hardly move. The comparison of the orders allows for it.", "The list is from before parallel spins gained 270 meV per Cu, so its differences hold much of that gain, and aren't couplings of the spins.", "Without a U, the gap in r²SCAN of a compound with moments on an open d shell can be several times too narrow."]}}